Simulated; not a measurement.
{"formula": "Al7C3N3", "space_group": "P6_3mc", "property": "a calculation that gave no result", "of": {"calculation": "a search for hops corrected by DFT", "settings": {"ion": "N", "by": "interstitial", "directions": 1}}, "method": {"name": "a search for hops corrected by DFT, for the crystal as relaxed in r²SCAN", "program": "UPET 0.3.1, and the DFT code"}, "structure": {"cell": {"a": 3.232, "c": 31.858}, "sites": [["Al", "2a", 0, 0, 0], ["Al", "2a", 0, 0, 0.1302], ["Al", "2a", 0, 0, 0.2807], ["Al", "2b", "1/3", "2/3", 0.0726], ["Al", "2b", "1/3", "2/3", 0.2019], ["Al", "2b", "1/3", "2/3", 0.3589], ["Al", "2b", "1/3", "2/3", 0.9206], ["C", "2a", 0, 0, 0.0601], ["C", "2a", 0, 0, 0.3888], ["C", "2b", "1/3", "2/3", 0.1409], ["N", "2a", 0, 0, 0.2231], ["N", "2b", "1/3", "2/3", 0.3012], ["N", "2b", "1/3", "2/3", 0.9773]], "relaxed_in": "r²SCAN", "starting_structure": "a measured one from the Crystallography Open Database"}, "ground_state": {"method": "r²SCAN", "program": "dft", "energy_above_hull_meV_per_atom": 110, "magnetic_order": "none"}, "notes_on_the_results": {"notes": ["No barrier is given for interstitial N, since DFT didn't settle the saddle in 10 steps from the learned potential's structure. The search ran in the learned potential PET-MAD, in a supercell of 182 atoms that repeats every 8.6 Å, with the crystal's lattice held. The interstitial is neutral, since the crystal is a metal. As the potential relaxes it in this supercell, without DFT, the interstitial can rest in several forms. Form A is at (0.00, 0.00, 0.36), with 1 C at 1.56 Å and 3 Al at 1.88 Å. Form B, which is 0.09 eV higher, is at (0.00, 0.00, 0.42), with 1 C at 1.56 Å and 3 Al at 1.88 Å. Form C, which is 0.79 eV higher, is at (0.15, 0.30, 0.40), with 1 C at 1.49 Å and 3 Al at 1.82 Å. In r²SCAN, form A is the lowest, and form B is 0.07 eV higher. Energies are counted from the interstitial's lowest form, and the potential's values, in the same supercell, are in brackets. Those values, all of the potential's other figures below and the lengths of the hops come from structures that the potential relaxed and DFT didn't. The interstitial's hop calculated in r²SCAN is one from form C to form C, of 1.76 Å along a, with its saddle at 1.21 eV (3.18). DFT's steps broke off before they had settled the saddle at 1.21 eV, so that energy is only the last step's, and is no result. The potential's own energies, on structures that it relaxed and DFT didn't, give 3.18 eV in this supercell. Taken as they stand, DFT's give a path in the ab plane at 1.21 eV. That figure comes from a run that broke down, so it is no result. The path also needs 1 other kind of hop, with a lower saddle, which only the potential calculated. In the supercell the potential has 3.18 eV for the saddle that limits its own easiest path, and on the same structures, with no atom moved, a second potential, PET-OMat, has 2.24 eV."]}, "run_times": {"this_calculation": ["The learned potential PET-MAD, relaxations and nudged elastic bands for an interstitial's hops, then single points of the smaller cell in PET-OMat (183 atoms, at least 5 paths, minima and saddles relaxed again with 365 atoms): 2.1 h on 16 vCPUs (AMD EPYC).", "The learned potential PET-MAD, finite-difference Hessian to precondition DFT's steps, 3 runs (183 atoms): 5.9 to 6.4 min each on 4 vCPUs (Intel Xeon), summing to 18 min.", "r²SCAN single point, 15 runs (183 atoms, 30 k-points): 3.0 to 5.8 min each on 16 vCPUs (AMD EPYC), summing to 58 min.", "Together these used 50 vCPU-hours."]}}